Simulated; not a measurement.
{"formula": "Ni3Pt7", "space_group": "P-1", "property": "plasma frequency and Fermi velocity", "method": {"name": "r²SCAN", "program": "The DFT code and BoltzTraP2 26.3.1", "known_error": "In our tests on 28 metals, its plasma frequencies missed the measured ones by 13% in the median and were mostly too high, most of all in the magnets Fe and FeSn, at 1.7 and 2.6 times the measured."}, "notes": ["These are the figures of the magnetic order that is given, and can change much with that order.", "The remaining notes are on the crystal's structure and ground state.", "r²SCAN can give a metal moments that are too large, or that the real one lacks, and can choose the wrong order."], "caution": "Some of these results are doubtful; see the notes after them.", "structure": {"cell": {"a": 4.701, "b": 7.21, "c": 9.005, "alpha": 106.45, "beta": 101.19, "gamma": 95.75}, "sites": [["Ni", "2i", 0.0248, 0.1025, 0.2737], ["Ni", "2i", 0.0775, 0.2995, 0.8241], ["Ni", "2i", 0.1775, 0.7042, 0.925], ["Pt", "2i", 0.1155, 0.4953, 0.3634], ["Pt", "2i", 0.2189, 0.8997, 0.4685], ["Pt", "2i", 0.2609, 0.0999, 0.0146], ["Pt", "2i", 0.3231, 0.2993, 0.5751], ["Pt", "2i", 0.3511, 0.497, 0.1112], ["Pt", "2i", 0.4273, 0.7061, 0.6827], ["Pt", "2i", 0.463, 0.8944, 0.2163]], "relaxed_in": "r²SCAN", "starting_structure": "a calculated one from the Alexandria database"}, "values": {"plasma_frequency_eV": null, "rms_fermi_velocity_1e5_m_per_s": null, "resistivity_times_mean_free_path_1e-16_ohm_m2": null, "spin_polarisation_of_current_percent": null}, "ground_state": {"method": "r²SCAN", "program": "dft", "energy_above_hull_meV_per_atom": 39, "magnetic_order": "ferromagnetic"}, "notes_on_the_results": {"notes": ["The sums over the Fermi surface are at 300 K, without spin–orbit coupling. The plasma frequency is Drude's, unscreened. All electrons are taken to have one mean free path λ, which isn't calculated. Correlations that make electrons heavier are left out. The figures below failed a check, so they are only a guide, and aren't given as values.", "The plasma frequency is 3.75 eV at 13° from [11−1], 3.63 at 19° from the normal to the ac plane and 3.55 at 20° from the normal to the bc plane, with a root mean square of 3.64. The root-mean-square velocity is 2.71 × 10⁵ m/s.", "The resistivity times λ is 11.4 × 10⁻¹⁶ Ω m² at 12° from b, 12.1 at 20° from [1−1−1] and 13.1 at 28° from [111], with a harmonic mean of 12.2.", "The mean plasma frequency is 2.96 eV for the majority spin and 2.12 eV for the minority spin, which add in squares. In these sums the two spins have 0.33 and 0.65 states per eV and atom, with root-mean-square velocities of 3.78 and 1.95 × 10⁵ m/s. With one relaxation time, the current's spin polarisation is 32%, in favour of the majority spin.", "These figures aren't quite converged: between the two densest k-meshes that were used, the lowest, the middle and the highest plasma frequency differ by 0.16, 0.19 and 0.17 eV, and their root mean square by 5%.", "These figures fail our check of the slopes at some points, where the interpolated ones are about 7% too shallow.", "The remaining notes are on the crystal's structure and ground state.", "Another structure of this formula, one from Alexandria in space group C2/m, lies 17 meV per atom below the crystal."]}, "run_times": {"this_property": ["r²SCAN single point with band energies, 68 runs (20 atoms, 384 k-points, spin-polarised): from 1.9 min (bands at 230 k-points) to 12 min (bands at 218 k-points) on 16 vCPUs, summing to 4.8 h.", "BoltzTraP2, band interpolation and Boltzmann transport, 4 runs (20 atoms): from 8 s (33 bands, 152 irreducible k-points) to 61 s (33 bands, 3,140 irreducible k-points) on 4 vCPUs (Intel Xeon), summing to 99 s.", "BoltzTraP2, band interpolation and Boltzmann transport (20 atoms, 33 bands, 8,741 irreducible k-points): 3.6 min on 32 vCPUs (Intel Xeon).", "Together these used 79 vCPU-hours."]}}